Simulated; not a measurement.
{"step": "SiCl2F2* → SiClF2* + Cl*", "face": "Mo₃Si(110)", "about": "Part of a network of reactions for the thermal atomic layer deposition of Mo3Si on itself. The slab was cut from the crystal at rev-vdW-DF2's lattice (a = 4.891 Å), and is 6.7 Å thick, with its lowest 44% of atoms held and Si outermost. In rev-vdW-DF2 it had the lowest surface energy of 15 endings of 5 low-index faces that aren't polar, each in its smallest cell, at chemical potentials midway between those of the film's equilibria with its two neighbouring solids. In rev-vdW-DF2's tests of this slab with Cl, CO and an adatom, a finer k-mesh than the energies' moved an energy of adsorption by up to 0.008 eV (0.5%), a wider cell (where the site was the same) by 0.005 eV (0.3%), and more held layers by 0.05 eV (3.1%), where the percentages are of those energies' mean size.", "method": "Plane-wave PAW DFT in our DFT code. rev-vdW-DF2 made the structures and vibrations, from starts that learned potentials proposed, and r²SCAN+rVV10, optB88-vdW and RPBE are single points on those structures. optB88-vdW is close kin to rev-vdW-DF2, so their agreement shows little, and RPBE has no dispersion, so it binds large fragments too weakly. A star marks what is adsorbed. Each fragment is alone in its cell on a clean face, where a film that grows is crowded and rough. Energies are electronic, with no zero-point energy unless they say so. The slab is Mo48Si24, with its lowest 32 atoms held, in a cell of 1.35 nm² by 25 Å, with a dipole correction. Its k-mesh is 2×2 shifted for structures and 3×3 shifted for energies, which are extrapolated from a Gaussian smearing of 0.2 eV. Each energy had a search for lower electronic states. rev-vdW-DF2's also tested for a magnet, and the other methods have spin only where it found one. Wavenumbers are with the slab held still, so by the reduced mass the stretch of a bond to one of its atoms is too low, by up to about half where that atom is much the lighter. Reactants and products are each at their lowest found, and apart, from runs that aren't among those timed here. For a metal complex that any cycle doses, a whole silane, H2, O2, O3 and N2O, that is only among the forms in which it lands from the gas. Free molecules and solids were relaxed in rev-vdW-DF2 too, in cells and meshes of their own, and each method has one cutoff for them and the slab. Atoms count as bonded within 1.22 times the sum of their covalent radii plus 0.1 Å, and hollows of different stacking aren't told apart.", "search": "The learned potential PET-MAD began 18 scans and 40 guesses with the bonds half made, and refined the lowest, which it also tried at 24 other places. Another learned potential climbed from 32 copies of the lowest tops. DFT tried 4 of the lowest paths, and a lower one may exist. Moves between sites and conformers are taken to be faster than the step. One calculator jumped between all these structures, which is the likely cause of any warning on its trajectory's energy.", "known_errors": ["Against 15 barriers of small molecules on Ru, Rh, Ir and NiAl, derived from measurements (three are those of functionals that match molecular beams, one of them RPBE), the mean absolute error was 0.41 eV (46% of the mean size) in rev-vdW-DF2, 0.50 (55%) in r²SCAN+rVV10, 0.35 (39%) in optB88-vdW and 0.16 (18%) in RPBE. On average rev-vdW-DF2 put the 7 from the gas 0.56 eV (77%) too low, the 5 splittings on the surface 0.29 eV (31%) too low and the 3 recombinations 0.28 eV (22%) too high. In rev-vdW-DF2, 29 differences between them of over 0.2 eV (0.87 on average) were 58% off, and 86% had the right sign. So rev-vdW-DF2 missed our pass mark (0.2 eV and 25%, with differences under 50% off and 85% right in sign). RPBE met it. Trends between faces are barely tested. No measured case had a halogen, a precursor or a large ligand, or was on Mo or a silicide.", "A random 162 steps were searched again on PET-MAD alone, about three times as hard and from another seed. In rev-vdW-DF2 its top was over 0.1 eV lower (about 14% of a typical barrier) in 24, and that much higher in 11. Only 10 of the lower ones were converged saddles that lead to the products, and those were at most 0.5 eV lower.", "As a test of the program alone, VASP made r²SCAN+rVV10 single points on the same structures for 1099 steps of smaller fragments without spin. Its barriers differed from our DFT code's by a mean 0.004 eV (0.6% of their mean size), and by at most 0.03."], "outcome": "The top is a saddle that was converged on DFT's forces, with a negative curvature along its mode. DFT relaxations from its two sides gave the structures before and after it. Those could stop at 0.05 eV/Å, so either may be a shelf and no true minimum. It's the highest point of a path of several stages, not all of which DFT followed. The reactants are still whole on both sides of this saddle, so it only changes how they're bound. A further search went on from there towards the products, and its top lies 0.81 eV lower in rev-vdW-DF2.", "top_above_the_reactants_eV": {"rev-vdW-DF2": 0.32, "r²SCAN+rVV10": 0.34, "optB88-vdW": 0.36, "RPBE": 0.65, "range": "0.33 eV, 79% of their mean size (0.04 eV without RPBE)"}, "top_above_the_free_molecule_eV": {"rev-vdW-DF2": -0.03, "r²SCAN+rVV10": -0.05, "optB88-vdW": -0.08, "RPBE": 0.86, "range": "0.94 eV, 369% of their mean size (0.05 eV without RPBE)", "signs": "differ, but only by RPBE's"}, "reaction_energy_eV": {"rev-vdW-DF2": -1.06, "r²SCAN+rVV10": -0.89, "optB88-vdW": -0.99, "RPBE": -0.63, "range": "0.43 eV, 48% of their mean size (0.17 eV without RPBE)", "signs": "agree"}, "rates": {"about": "By transition-state theory, at kT/h over the highest in free energy of the top and the two sides, with no tunnelling, diffusion or count of equivalent paths. Where two fragments meet, a constant is per site, and is to be multiplied by both coverages. The adsorbate's atoms vibrate harmonically on a rigid slab, with imaginary modes and those under 50 cm⁻¹ raised to that, which understates the entropy of what is loosely bound.", "°C": [200, 300, 400], "forward": {"rev-vdW-DF2_zero_point_change_to_the_top_eV": -0.02, "rev-vdW-DF2_prefactor_over_the_top_at_300_°C_per_s": "6.4e+11", "log10_rate_constant_per_s": {"rev-vdW-DF2": [8.6, 9.2, 9.6], "r²SCAN+rVV10": [8.4, 9.0, 9.4], "optB88-vdW": [8.2, 8.8, 9.3], "RPBE": [5.1, 6.3, 7.1], "range": [3.5, 2.9, 2.5], "range_without_RPBE": [0.4, 0.4, 0.3]}}, "backward": {"rev-vdW-DF2_zero_point_change_to_the_top_eV": 0.01, "rev-vdW-DF2_prefactor_over_the_top_at_300_°C_per_s": "3.8e+12", "log10_rate_constant_per_s": {"rev-vdW-DF2": [-2.2, 0.4, 2.2], "r²SCAN+rVV10": [-0.6, 1.7, 3.3], "optB88-vdW": [-1.9, 0.6, 2.4], "RPBE": [-1.2, 1.2, 2.9], "range": [1.6, 1.3, 1.1], "range_without_RPBE": [1.6, 1.3, 1.1]}}, "from_the_gas": {"about": "Of an ideal gas that is trapped at every collision, and then either leaves or takes this step, on 15 sites a nm².", "collisions_per_site_and_s_at_10_Pa": [6900.0, 6300.0, 5800.0], "log10_chance_per_collision": {"rev-vdW-DF2": [-4.3, -4.2, -4.1], "r²SCAN+rVV10": [-4.1, -4.0, -3.9], "optB88-vdW": [-3.8, -3.7, -3.7], "RPBE": [-13.8, -12.0, -10.7], "range": [10.0, 8.3, 7.0], "range_without_RPBE": [0.5, 0.5, 0.4]}}}, "in_rev-vdW-DF2": {"apart": {"SiCl2F2*": "no bond to the slab", "Cl*": "Cl to 1 Mo and 1 Si", "SiClF2*": "Si to 1 Mo; Cl to 1 Mo"}, "along_the_path": {"before": {"eV_against_the_top_on_the_structures_mesh": -0.3, "parting_Si2–Cl4_Å": 2.03, "bonded": "no bond to the slab"}, "top": {"eV_against_the_top_on_the_structures_mesh": 0.0, "parting_Si2–Cl4_Å": 2.13, "bonded": "Si to 1 Si; Cl to 1 Mo"}, "after": {"eV_against_the_top_on_the_structures_mesh": -0.95, "parting_Si2–Cl4_Å": 2.38, "bonded": "Si to 1 Si; Cl to 1 Mo (×2)"}}, "at_the_top": {"bonds_to_the_slab_Å": {"Si2–Si(s)": [2.87], "Cl4–Mo(s)": [2.7]}, "own_bonds_Å": {"F1–Si2": 1.63, "Si2–F3": 1.6, "Si2–Cl4": 2.13, "Si2–Cl5": 2.06}, "bader_charge_e": -0.28, "bader_charges_e": {"F1": -0.87, "Si2": 2.85, "F3": -0.84, "Cl4": -0.71, "Cl5": -0.72}, "work_function_eV": {"clean": 4.7, "with_it": 4.96}, "d_band_centre_of_the_bonded_atoms_when_clean_eV": -0.28, "largest_move_of_a_slab_atom_Å": 0.09, "wavenumbers_cm-1": "86i 33 45 62 85 99 140 176 222 291 309 408 541 762 835", "structure_Å": "F1 0.00 0.00 2.04; Si2 1.19 0.95 2.64; F3 1.21 0.35 4.13; Cl4 3.17 0.34 2.16; Cl5 0.72 2.91 3.08; Si(s) 1.38 2.01 -0.02; Mo(s) 3.02 0.03 -0.52"}}, "notes": ["SiCl2F2* is taken as it lands from the gas, with no full bond from its Si to the slab. A form with one may be much lower, and may be the one in which it lands on another face.", "In RPBE the reactant lies above the free molecule at this structure, so that method's rates here mean little."], "run_times": ["a search for a fragment's poses with the learned potential PET-MAD (77 atoms): 513 s on 16 vCPUs (AMD EPYC).", "a search for a step's saddles with the learned potential PET-MAD, 2 runs (77 atoms): 988 to 1,515 s each on 16 vCPUs (AMD EPYC).", "rev-vdW-DF2 search for a saddle and its ends in our DFT code, with the learned potential PET-MAD choosing the steps, 3 runs (77 atoms): 615 to 1,438 s each on 16 vCPUs (AMD EPYC).", "rev-vdW-DF2 relaxation of a slab in our DFT code (72 atoms): 31 s on 16 vCPUs (AMD EPYC).", "rev-vdW-DF2 single point on a slab in our DFT code, with a search for lower electronic states, 3 runs (72 to 77 atoms): 15 to 350 s each on 16 vCPUs (AMD EPYC).", "r²SCAN+rVV10 single point on a slab in our DFT code, with a search for lower electronic states, 2 runs (72 to 77 atoms): 108 to 182 s each on 16 vCPUs (AMD EPYC).", "optB88-vdW single point on a slab in our DFT code, with a search for lower electronic states, 2 runs (72 to 77 atoms): 43 to 74 s each on 16 vCPUs (AMD EPYC).", "RPBE single point on a slab in our DFT code, with a search for lower electronic states, 2 runs (72 to 77 atoms): 35 to 69 s each on 16 vCPUs (AMD EPYC).", "searches for saddles and their ends with a learned potential, and not DFT (77 atoms): 30 s on one shared H100.", "rev-vdW-DF2 force constants of an adsorbate by finite differences in our DFT code (77 atoms): 557 s on 16 vCPUs (AMD EPYC)."]}